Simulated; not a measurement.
{"formula": "Mg14MnFeO16", "space_group": "Pmmm", "property": "band gap", "method": {"name": "HSE06, without phonons or spin–orbit coupling", "program": "dft", "known_error": "In our tests on 44 magnetic insulators of 3d metals, HSE06 missed the measured gap, mostly an edge of absorption, by 0.7 eV on average, and was usually too wide."}, "notes": ["Excitations within a partly filled d shell can absorb light far below this gap.", "The remaining notes are on the crystal's structure and ground state.", "r²SCAN+U can choose the wrong magnetic order, or give one to a crystal that really has none."], "caution": "The crystal's structure or ground state is in some doubt; see the notes after the results.", "values": {"band_gap_eV": 3.43, "gap_type": null, "least_direct_gap_eV": null, "sizes_of_the_largest_moments_within_atomic_spheres_μB": {"Mn": 4.16, "Fe": 3.4}}, "structure": {"cell": {"a": 4.243, "b": 8.442, "c": 8.485}, "sites": [["Mg", "1a", 0, 0, 0], ["Mg", "1e", 0, 0.5, 0], ["Mg", "2o", 0.5, 0.2507, 0], ["Mg", "2p", 0.5, 0.2521, 0.5], ["Mg", "2s", 0.5, 0, 0.2476], ["Mg", "2t", 0.5, 0.5, 0.2501], ["Mg", "4u", 0, 0.2513, 0.2473], ["Mn", "1c", 0, 0, 0.5], ["Fe", "1g", 0, 0.5, 0.5], ["O", "1b", 0.5, 0, 0], ["O", "1d", 0.5, 0, 0.5], ["O", "1f", 0.5, 0.5, 0], ["O", "1h", 0.5, 0.5, 0.5], ["O", "2m", 0, 0.2497, 0], ["O", "2n", 0, 0.2558, 0.5], ["O", "2q", 0, 0, 0.2427], ["O", "2r", 0, 0.5, 0.2415], ["O", "4v", 0.5, 0.2496, 0.251]], "relaxed_in": "r²SCAN+U (U = 1.7 eV on Mn and 2.5 eV on Fe)", "starting_structure": "a calculated one from the Materials Project"}, "ground_state": {"method": "r²SCAN+U", "program": "dft", "energy_above_hull_meV_per_atom": 13, "band_gap_eV": 3.07, "magnetic_order": "antiferromagnetic"}, "notes_on_the_results": {"notes": ["Whether the gap is direct is left open, since the calculated cell, of 64 atoms, is nearly 32 copies of a smaller one, whose bands it folds together.", "The remaining notes are on the crystal's structure and ground state.", "The lowest calculated mixture of competing phases rests on the fitted energy of Fe, with which that metal's compounds are usually off by 0.1 eV for each of its atoms, and seldom by over 0.3. Alloys and other metal-rich compounds of Fe are left out in r²SCAN+U, and one of them might lower the mixture."]}, "run_times": {"this_property": ["HSE06 single point with band energies, 2 runs (64 atoms, 8 k-points, bands at 5 k-points, spin-polarised): 55 to 71 s each on 32 vCPUs (AMD EPYC).", "PBEsol+U single point, 2 runs (64 atoms, 4 k-points, spin-polarised): 18 to 20 s each on 4 vCPUs (AMD EPYC).", "PBEsol+U search for the lowest filling of the orbitals (64 atoms, 4 k-points, spin-polarised, light settings): 48 s on 16 vCPUs (AMD EPYC).", "Together these used 83 vCPU-minutes."]}}